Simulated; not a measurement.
{"formula": "GeF2", "space_group": "P2_12_12_1", "property": "second-order optical susceptibility", "method": {"name": "r²SCAN perturbation theory to third order, for the electrons at low frequency with the ions held, on the structure from r²SCAN+rVV10", "program": "The DFT code, with our own scripts for the figures over directions", "known_error": "In our tests on 17 crystals with gaps over 1.5 eV in r²SCAN, a main entry was typically 15% from the one measured with infrared light and at worst 3 times it, in NaNO₂, and small entries were far rougher."}, "notes": ["The response has local fields but no excitons, and keeps r²SCAN's own gap, which is about 4.5 eV on its k-mesh, though a mesh can miss the band edges.", "d is half of χ⁽²⁾, in Voigt's notation with x, y and z along a, b and c. Symmetry, and Kleinman's at low frequency, gives the entries that aren't listed, and all change sign in the inverted crystal.", "A powder's d is Kurtz and Perry's root mean square over orientations, which ignores phase matching. The largest d is a size, without its sign.", "Miller's ratio is the powder's d over the cube of the mean linear susceptibility.", "The remaining notes are on the crystal's structure and ground state.", "The gap of a halide in r²SCAN+rVV10 is typically 25 to 35% too narrow, by our tests."], "values": {"powder_d_pm_per_V": 0.2, "largest_d_with_pump_and_harmonic_polarised_alike_pm_per_V": 0.28, "light_polarised_for_that_d": "at θ = 55° from z and φ = 45° from x", "d_pm_per_V": {"d14": -0.24}, "refractive_indices_for_light_polarised": {"along a": 1.702, "along b": 1.778, "along c": 1.747}, "miller_ratio_pm_per_V": 0.024}, "structure": {"cell": {"a": 4.458, "b": 5.118, "c": 8.02}, "sites": [["Ge", "4a", 0.2479, 0.0052, 0.1271], ["F", "4a", 0.0399, 0.5886, 0.5275], ["F", "4a", 0.0691, 0.2337, 0.2841]], "relaxed_in": "r²SCAN+rVV10", "starting_structure": "a measured one from the Crystallography Open Database"}, "ground_state": {"method": "r²SCAN+rVV10", "program": "dft", "energy_above_hull_meV_per_atom": 21, "magnetic_order": "none"}, "notes_on_the_results": {"notes": ["The remaining notes are on the crystal's structure and ground state.", "Its volume ends 9% smaller than in the measured structure from which it began. The calculation leaves out thermal and zero-point expansion."]}, "run_times": {"this_property": ["r²SCAN DFPT Raman tensors and χ⁽²⁾ with their ground state (12 atoms, 24 k-points, 60-point k-mesh for the density and further k-points of its own for the field's response): 46 s on 16 vCPUs (AMD EPYC)."]}}